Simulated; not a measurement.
{"formula": "Ba2Sr5Au4", "space_group": "C2/m", "property": "Mössbauer parameters", "of": {"nucleus": "197Au"}, "method": {"name": "r²SCAN", "program": "dft", "known_error": "Those of linear gold(I) were 11 to 38% too small, and those of square-planar gold(III) up to 1.9 mm/s off, most of all where the measured one is near zero."}, "notes": ["Spin–orbit coupling is left out, which can move the gradients at and beside Au. In our tests it moved some heavy elements' by next to nothing, and Bi's in Bi₂Se₃ by over half.", "The line was fitted to shifts from −1.47 to +2.45 mm/s, so one outside that range may be further off."], "structure": {"cell": {"a": 19.779, "b": 4.487, "c": 11.01, "beta": 123.69}, "sites": [["Ba", "4i", 0.0448, 0, 0.3846], ["Sr", "2a", 0, 0, 0], ["Sr", "4i", 0.2521, 0, 0.3333], ["Sr", "4i", 0.344, 0, 0.048], ["Au", "4i", 0.1599, 0, 0.7514], ["Au", "4i", 0.3877, 0, 0.7495]], "relaxed_in": "r²SCAN", "starting_structure": "a calculated one from the Alexandria database"}, "values": {"sites": {"Au1": {"isomer_shift_mm_per_s": null, "quadrupole_splitting_mm_per_s": -0.43, "Vzz_1e21_V_per_m2": -3.92, "asymmetry": 0.43, "Vzz_axis": "at 45° to its shortest bond (to Sr)"}, "Au2": {"isomer_shift_mm_per_s": null, "quadrupole_splitting_mm_per_s": 1.09, "Vzz_1e21_V_per_m2": 10.0, "asymmetry": 0.38, "Vzz_axis": "along b"}}}, "ground_state": {"method": "r²SCAN", "program": "dft", "energy_above_hull_meV_per_atom": 29, "magnetic_order": "none"}, "notes_on_the_results": {"notes": ["The parameters are for atoms at rest. Velocities are for the γ ray of 77.3 keV. The splitting has the sign of eQVzz, for the ground level's tabulated quadrupole moment Q of +547 mb (Stone, IAEA, INDC(NDS)-0833, 2021). A site's number counts its element's sites in the structure's order.", "At Au1 the isomer shift comes out as +7.83 mm/s.", "At Au2 the isomer shift comes out as +7.00 mm/s.", "By Löwdin's projections in the DFT code, Au1's d orbitals hold 9.70 electrons, and dxy + dx²−y² − (dxz + dyz)/2 − dz² is +0.01, with z along the axis of Vzz; Au2's d orbitals hold 9.70 electrons, and dxy + dx²−y² − (dxz + dyz)/2 − dz² is +0.01, with z along the axis of Vzz. These counts move charge from anions to cations, so they compare only between sites with like neighbours, and to about 0.03 electron. A positive imbalance makes Vzz more positive, but uneven p orbitals, which aren't counted, often outweigh it.", "The isomer shift is against a source in Pt, from the density at the nucleus by a straight line that is fitted to the measured shifts of 12 sites. It misses those by nearly a fifth of their range, so the shift isn't given as a value."]}, "run_times": {"this_property": ["r²SCAN single point with electric field gradients (11 atoms, 576 k-points): 76 s on 16 vCPUs (Intel Xeon).", "r²SCAN single point with electric field gradients on a coarser k-mesh as a check (11 atoms, 225 k-points): 92 s on 4 vCPUs (Intel Xeon).", "r²SCAN single point (11 atoms, 225 k-points): 23 s on 16 vCPUs (AMD EPYC).", "Together these used 33 vCPU-minutes."]}}